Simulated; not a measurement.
{"formula": "KZr(HPO4)(PO4)", "space_group": "P2/c", "property": "point defect", "of": {"defect": "H vacancy"}, "method": {"name": "r²SCAN supercell at one k-point, searched from several starting structures in PBEsol, corrected for its size, and set against HSE06's band edges", "program": "VASP 6.6.1, with our DFT code for the band edges and the permittivity, and pydefect 0.10.1 for the correction"}, "notes": ["Charges from +1 to −1 were calculated, in a supercell of 104 atoms whose images lie 10.7 Å apart. There, at one mean-value k-point, away from Γ, VASP relaxed seven defect structures with PBEsol, and then, with r²SCAN, the best at each charge that the defect held. A relaxation stops, often at its first step in the second functional, once it is predicted to gain under 4 meV more in the first or 8 meV in the second, and that gain is counted. One that runs out of steps may have up to 50 meV left. The size correction (after Kumagai and Oba) uses a static permittivity of 7.7 to 8.5 by axis.", "The remaining notes are on the crystal's structure and ground state.", "The gap in r²SCAN is typically 20 to 30% too narrow, by our tests."], "caution": "Some of these results are doubtful; see the notes after them.", "values": {"host_band_gap_eV": 6.18, "stable_charges": [1, 0, -1], "transition_levels": [{"charges": "+1/0", "above_valence_band_eV": 1.07, "below_conduction_band_eV": 5.11}, {"charges": "0/-1", "above_valence_band_eV": 1.62, "below_conduction_band_eV": 4.56}], "formation_energy_with_fermi_level_at_valence_band_top_eV": {"+1": 0.92, "0": 1.99, "-1": 3.6}, "formation_energy_with_fermi_level_in_mid_gap_eV": 0.52, "growth_for_these_energies": {"favours_the_defect": "most", "chemical_potentials_from_elements_at_0_K_eV": {"H": -1.18}, "in_equilibrium_with": ["the phases into which the crystal would decompose, in its place", "O₂ gas at 1000 K and 1 bar", "solid KH₂PO₄ from the Materials Project", "solid KPO₃ from the Materials Project"]}, "opposite_growth": {"chemical_potentials_from_elements_at_0_K_eV": {"H": -0.71}, "in_equilibrium_with": ["the phases into which the crystal would decompose, in its place", "H₂ gas at 1000 K and 1 bar"], "adds_to_formation_energy_eV": 0.47}, "unpaired_electrons": {"+1": 0, "0": 1, "-1": 0}, "capture_of_a_carrier": {"charge_before": 0, "captures": "electron", "zero_phonon_line_eV": 4.56, "relaxation_energy_eV": 1.22, "mean_phonon_energy_meV": 96, "huang_rhys_factor": null, "classical_barrier_to_nonradiative_capture_eV": 2.28, "emission_peak_if_radiative_eV": 3.34, "emission_width_at_300_K_eV": 0.83}}, "structure": {"cell": {"a": 9.278, "b": 5.382, "c": 16.589, "beta": 114.28}, "sites": [["K", "2e", 0, 0.0244, 0.25], ["K", "2f", 0.5, 0.9381, 0.25], ["Zr", "4g", 0.2527, 0.2256, 0.4982], ["H", "4g", 0.2528, 0.4634, 0.2425], ["P", "4g", 0.1627, 0.2733, 0.111], ["P", "4g", 0.3347, 0.2747, 0.8847], ["O", "4g", 0.0126, 0.2408, 0.4098], ["O", "4g", 0.1942, 0.4925, 0.5698], ["O", "4g", 0.2263, 0.0418, 0.0839], ["O", "4g", 0.254, 0.296, 0.7846], ["O", "4g", 0.2548, 0.2913, 0.2142], ["O", "4g", 0.2639, 0.0554, 0.9161], ["O", "4g", 0.3126, 0.4857, 0.4285], ["O", "4g", 0.4874, 0.2223, 0.5865]], "relaxed_in": "r²SCAN", "starting_structure": "a calculated one from the Materials Project"}, "ground_state": {"method": "r²SCAN", "program": "our DFT code", "energy_above_hull_meV_per_atom": 5, "magnetic_order": "none"}, "notes_on_the_results": {"notes": ["Aligned by the mean electrostatic potential, HSE06's valence-band top lies 0.81 eV below r²SCAN's, and its conduction-band bottom 0.36 eV above r²SCAN's, whose gap is 5.01 eV with the supercell's settings. Unless it is said below, a deep level stays put while those edges move, so its depth changes by that edge's shift.", "At a charge of −1, its nearest O (at first 1.04 Å away) moves about 0.3 Å outwards. At a charge of 0, with one unpaired electron and 72% of the atoms' spin on two O, its nearest O (at first 1.04 Å away) moves about 0.1 Å outwards. At a charge of +1, its nearest O (at first 1.04 Å away) moves about 0.5 Å inwards, and two O have formed a bond of 1.53 Å.", "These energies put the crystal 5 meV per atom above its competing phases of other formulas, which is within the functional's error, so it is taken as level with them, which narrows the chemical potentials' range or fixes them.", "At a charge of 0 the defect can capture an electron from the conduction-band bottom, which frees 4.56 eV. The atoms then move, by 3.6 amu^½ Å in mass-weighted distance, and give 1.22 eV to phonons, so the emission peaks at 3.34 eV. Of that relaxation, 0.38 eV is the correction for the cell's size, mostly for the ions' polarisation beyond it. The motion and its forces are only those within the cell. By the forces that set off that motion, the phonons' mean energy is 96 meV, and so the Huang–Rhys factor is 13. That makes the band 0.81 eV wide at half its height in the cold, and 0.83 eV at 300 K. The two states' parabolas cross 2.3 eV up, which is the classical barrier to capture without light. Any error in HSE06's gap passes into these energies. Stiff modes rule the phonons' mean energy, and far softer ones the atoms' motion, so that Huang–Rhys factor can't be trusted. The electron is taken from its band's edge, though by this method it first traps itself in this crystal, by 0.86 eV, which would lower the zero-phonon line by as much. In our tests in GaN, this method's emission peaks were 0.15 to 0.9 eV too low.", "H₂ and O₂ are taken as no richer than at 1000 K and 1 bar, and all else is at 0 K. With the Fermi level less than 2.57 eV below the conduction-band bottom its energy is below zero, so it would form until it had pushed the Fermi level back.", "By this method, the last hole at a charge of +1 is bound hardly more deeply, if at all, than one that traps itself in the perfect crystal, which gains 1.21 eV with its self-interaction avoided. So it may belong or pass to the host, and that charge may not be stable. HSE06 often makes so wide a gap too narrow, by a few tenths of an eV or, in the widest, by over 2 eV, so levels may lie further from one edge or both than is given, and one just inside the true gap may be missed. The edges' error also passes into the formation energies of charged states, and of those with a shallow or localised carrier."], "on_the_method": {"known_error": "This sort of defect wasn't checked systematically, but donors' levels deeper than 0.1 eV were 0.4 eV from measured ones on average, and anion vacancies' 0.6 eV; formation energies were 0.5 eV off for Schottky and Frenkel pairs, nearly all in halides, and a like calculation of neutral oxygen vacancies was 0.8 eV off."}}, "run_times": {"this_property": ["Our DFT code, r²SCAN single point (52 atoms, 12 k-points): 11 s on 16 vCPUs (AMD EPYC).", "Our DFT code, HSE06 single point with band energies (52 atoms, 8 k-points, bands at 3 k-points): 2.7 min on 32 vCPUs (AMD EPYC).", "Our DFT code, r²SCAN single point with band energies (52 atoms, 30 k-points, bands at 4 k-points): 17 s on 16 vCPUs (AMD EPYC).", "Our DFT code, r²SCAN DFPT Γ-point phonons, permittivity and Born charges with their ground state (52 atoms, 12 k-points, further k-points of its own for the field's response): 2.7 min on 16 vCPUs (AMD EPYC).", "pydefect, finite-size charge corrections, 8 runs: 2 to 3 s each on 4 vCPUs (AMD EPYC), summing to 19 s.", "Its runs, timed or not, include those on the perfect crystal, and any on an element, but not those behind its hull of competing phases."]}}